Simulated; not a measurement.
{"formula": "Nb2Ir2GaSb", "space_group": "I-42d", "property": "Mössbauer parameters", "of": {"nucleus": "193Ir"}, "method": {"name": "r²SCAN", "program": "dft", "known_error": "These runs use's own PAW data, which differ from the ground state's."}, "notes": ["Spin–orbit coupling is left out, which can move the gradients at and beside Ir and Sb. In our tests it moved some heavy elements' by next to nothing, and Bi's in Bi₂Se₃ by over half.", "Where the asymmetry is near 1, the signs and Vzz's axis say little.", "The remaining notes are on the crystal's structure and ground state.", "In an intermetallic compound, boride, carbide or silicide of a transition metal, the gap in r²SCAN can be too wide as well as too narrow."], "values": {"sites": {"Ir": {"isomer_shift_mm_per_s": 1.23, "quadrupole_splitting_mm_per_s": -1.84, "Vzz_1e21_V_per_m2": -10.6, "asymmetry": 0.9, "Vzz_axis": "at 89° to its shortest bond (to Nb)"}}}, "structure": {"cell": {"a": 6.107, "c": 12.198}, "sites": [["Nb", "8c", 0, 0, 0.2445], ["Ir", "8d", 0.2458, 0.25, 0.125], ["Ga", "4a", 0, 0, 0], ["Sb", "4b", 0, 0, 0.5]], "relaxed_in": "r²SCAN", "starting_structure": "a calculated one from the Open Quantum Materials Database"}, "ground_state": {"method": "r²SCAN", "program": "dft", "energy_above_hull_meV_per_atom": 0, "magnetic_order": "none"}, "notes_on_the_results": {"notes": ["The parameters are for atoms at rest. Velocities are for the γ ray of 73 keV. The splitting has the sign of eQVzz, for the ground level's tabulated quadrupole moment Q of +751 mb (Stone, IAEA, INDC(NDS)-0833, 2021).", "By Löwdin's projections in the DFT code, Ir's d orbitals hold 7.99 electrons, and dxy + dx²−y² − (dxz + dyz)/2 − dz² is −0.03, with z along the axis of Vzz. These counts move charge from anions to cations, so they compare only between sites with like neighbours, and to about 0.03 electron. A positive imbalance makes Vzz more positive, but uneven p orbitals, which aren't counted, often outweigh it.", "The isomer shift is against Ir metal, from the density at the nucleus by a straight line that is fitted to the measured shifts of 7 sites. So few sites make the known error itself unsure, and five of them are complex ions, which we calculated in salts of our own choice."]}, "run_times": {"this_property": ["r²SCAN single point with electric field gradients (12 atoms, 200 k-points): 29 s on 4 vCPUs (Intel Xeon).", "r²SCAN single point (12 atoms, 200 k-points): 24 s on 4 vCPUs (AMD EPYC).", "Together these used 3.5 vCPU-minutes."]}}